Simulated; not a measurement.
{"series": "Guests in place of Si at 0.0 and 5.6 Å in ZrSi₂(021)", "what_changes": "the guest", "about": "These values are gathered from the members' own records, and the series may have further members that aren't given here. A pair of members is compared in the methods that have both. The methods disagree on it if two put it in opposite orders, each by more than any stated margin, and it's otherwise too close to tell if one is within that margin. Signs are counted likewise. A percentage is null where the mean size is within the margin. Agreement between methods doesn't show that they're right.", "quantities": [{"quantity": "the formation energy at the inner site, in eV", "methods_and_checks": ["Plane-wave PAW DFT in VASP 6.6.1, with its usual datasets at 450 eV. rev-vdW-DF2 made the structures, from the proposals of the learned potential PET-MAD. RPBE, BEEF-vdW and r²SCAN+rVV10 are single points on those, with all lengths scaled to each one's own lattice. The face is an ideal one, in a small cell with no other defect, and energies are electronic unless they say otherwise. The outer site is that element's outermost, and the inner one the deepest that was calculated on the same sublattice, each with its depth under the face's outermost atoms. B, C, N, O, P, S, the halogens, Ga, As, In and Sb are counted from their hydrides less H2, H from H2, Mn from its free atom, and the rest from their solids. Our check against measurements, mostly quoted ones, had only lone atoms in pure metals, with no halogen and only two on a lattice site. It added the interstitials' zero-point energies. For the deepest H's energy against the enthalpy of solution in the bulk, in 14 cases (H), rev-vdW-DF2 was off by a mean 0.11 eV (24% of their mean size), and by 21% in the changes between them, which met our mark. The first figure is 42% in RPBE, 52% in BEEF-vdW and 23% in r²SCAN+rVV10. For the face's state against the deepest, beside the enthalpy of segregation, in 15 cases (C, S, Si and H), rev-vdW-DF2 was off by a mean 0.29 eV (23% of their mean size), and by 56% in the changes between them, which missed our mark. The first figure is 25% in RPBE, 25% in BEEF-vdW and 30% in r²SCAN+rVV10. Those on a lattice site were off by 0.70 eV (50%) and 0.75 eV (79%), against measurements that we had marked beforehand as weak."], "members": [{"member": "H", "note": "At 0.0 Å the guest lies 1.8 Å off the site, at the side of the vacancy, whose own cost these energies include. At 5.6 Å the guest lies 1.2 Å off the site, at the side of the vacancy, whose own cost these energies include.", "rev-vdW-DF2": 1.59, "RPBE": 1.6, "BEEF-vdW": 1.71, "r²SCAN+rVV10": 1.52}, {"member": "B"}, {"member": "C", "note": "The state at 0.4 Å isn't the lowest that was found. A structure with the guest over 2.4 Å from the site lies 0.46 eV lower, in rev-vdW-DF2 on the structures' mesh, and such structures weren't sought for themselves.", "rev-vdW-DF2": 2.93, "RPBE": 3.33, "BEEF-vdW": 3.03, "r²SCAN+rVV10": 3.08}, {"member": "N", "note": "At 0.0 Å the guest lies 2.1 Å off the site, beside or over the vacancy, rather than in it.", "rev-vdW-DF2": 2.26, "RPBE": 2.72, "BEEF-vdW": 2.43, "r²SCAN+rVV10": 2.43}, {"member": "O", "note": "At 0.0 Å the guest lies 2.2 Å off the site, beside or over the vacancy, rather than in it.", "rev-vdW-DF2": 1.25, "RPBE": 1.62, "BEEF-vdW": 1.38, "r²SCAN+rVV10": 1.22}, {"member": "F", "note": "At 0.0 Å the guest lies 1.7 Å off the site, beside or over the vacancy, rather than in it.", "rev-vdW-DF2": 1.19, "RPBE": 1.48, "BEEF-vdW": 1.24, "r²SCAN+rVV10": 1.03}, {"member": "Mg", "note": "The state at 0.0 Å isn't the lowest that was found. A structure with the guest over 2.4 Å from the site lies 0.50 eV lower, in rev-vdW-DF2 on the structures' mesh, and such structures weren't sought for themselves.", "rev-vdW-DF2": 1.48, "RPBE": 1.45, "BEEF-vdW": 1.46, "r²SCAN+rVV10": 1.46}, {"member": "Al"}, {"member": "P", "rev-vdW-DF2": -0.7}, {"member": "S", "rev-vdW-DF2": -0.05, "r²SCAN+rVV10": 0.1}, {"member": "Cl", "note": "At 0.0 Å the guest lies 1.9 Å off the site, beside or over the vacancy, rather than in it.", "rev-vdW-DF2": 1.91, "RPBE": 2.57, "BEEF-vdW": 2.24, "r²SCAN+rVV10": 2.07}, {"member": "Sc", "note": "At 5.6 Å the guest lies 1.0 Å off the site, beside or over the vacancy, rather than in it. The state at 0.4 Å may be a magnet, as its test with spin gave no usable energy.", "rev-vdW-DF2": 1.21, "RPBE": 1.28, "BEEF-vdW": 1.21, "r²SCAN+rVV10": 1.22}, {"member": "Ti", "note": "At 5.6 Å the guest lies 0.9 Å off the site, beside or over the vacancy, rather than in it. The state at 0.0 Å is 0.12 eV lower with spin in rev-vdW-DF2, with a moment of 1.6 μB. Every method's energy includes that gain, and the structure wasn't relaxed with it.", "rev-vdW-DF2": 1.12, "RPBE": 1.07, "BEEF-vdW": 1.07, "r²SCAN+rVV10": 1.06}, {"member": "Cu", "note": "The state at 5.6 Å may be a magnet, as its test with spin gave no usable energy."}, {"member": "Zn", "note": "The state at 0.0 Å isn't the lowest that was found. A structure with the guest over 2.4 Å from the site lies 0.49 eV lower, in rev-vdW-DF2 on the structures' mesh, and such structures weren't sought for themselves."}, {"member": "Ga", "rev-vdW-DF2": -1.23, "RPBE": -0.85, "BEEF-vdW": -1.03, "r²SCAN+rVV10": -1.35}, {"member": "Ge"}, {"member": "As"}, {"member": "Br", "note": "At 0.0 Å the guest lies 1.9 Å off the site, beside or over the vacancy, rather than in it.", "rev-vdW-DF2": 2.24, "RPBE": 2.94, "BEEF-vdW": 2.64, "r²SCAN+rVV10": 2.47}, {"member": "Nb", "note": "At 5.6 Å the guest lies 0.9 Å off the site, beside or over the vacancy, rather than in it. The state at 0.4 Å isn't the lowest that was found. A structure with one of the film's atoms moved by over 1.5 Å lies 0.58 eV lower, in rev-vdW-DF2 on the structures' mesh, and such structures weren't sought for themselves.", "rev-vdW-DF2": 1.72, "RPBE": 1.61, "BEEF-vdW": 1.64, "r²SCAN+rVV10": 1.65}, {"member": "Mo", "note": "At 5.6 Å the guest lies 0.8 Å off the site, beside or over the vacancy, rather than in it. The state at 0.4 Å has one of the film's atoms 1.4 Å off its site, so its energy includes that rearrangement.", "rev-vdW-DF2": 2.07, "RPBE": 1.94, "BEEF-vdW": 1.95, "r²SCAN+rVV10": 2.04}, {"member": "Ru", "note": "At 5.6 Å the guest lies 1.9 Å off the site, beside or over the vacancy, rather than in it.", "rev-vdW-DF2": 1.79, "RPBE": 1.51, "BEEF-vdW": 1.65, "r²SCAN+rVV10": 1.66}, {"member": "Rh", "rev-vdW-DF2": 1.03, "RPBE": 0.89, "BEEF-vdW": 0.95, "r²SCAN+rVV10": 1.02}, {"member": "Sn", "note": "The state at 5.3 Å wasn't fully relaxed, and has a force of 0.11 eV/Å.", "rev-vdW-DF2": 1.27, "RPBE": 1.42, "BEEF-vdW": 1.48, "r²SCAN+rVV10": 1.34}, {"member": "Sb", "BEEF-vdW": 0.06, "r²SCAN+rVV10": -0.08}, {"member": "I", "note": "At 0.0 Å the guest lies 2.1 Å off the site, beside or over the vacancy, rather than in it.", "rev-vdW-DF2": 2.79, "RPBE": 3.54, "BEEF-vdW": 3.25, "r²SCAN+rVV10": 3.14}, {"member": "Hf", "note": "At 5.6 Å the guest lies 0.9 Å off the site, beside or over the vacancy, rather than in it.", "rev-vdW-DF2": 1.6, "RPBE": 1.58, "BEEF-vdW": 1.61, "r²SCAN+rVV10": 1.6}, {"member": "Ta", "note": "At 5.6 Å the guest lies 0.9 Å off the site, beside or over the vacancy, rather than in it. The state at 0.4 Å isn't the lowest that was found. A structure with one of the film's atoms moved by over 1.5 Å lies 0.74 eV lower, in rev-vdW-DF2 on the structures' mesh, and such structures weren't sought for themselves.", "rev-vdW-DF2": 1.96, "RPBE": 1.85, "BEEF-vdW": 1.9, "r²SCAN+rVV10": 1.91}, {"member": "W", "note": "At 5.6 Å the guest lies 0.8 Å off the site, beside or over the vacancy, rather than in it. The state at 0.4 Å has one of the film's atoms 1.4 Å off its site, so its energy includes that rearrangement.", "rev-vdW-DF2": 2.54, "RPBE": 2.42, "BEEF-vdW": 2.47, "r²SCAN+rVV10": 2.57}, {"member": "Pt", "rev-vdW-DF2": 0.4, "RPBE": 0.3}]}, {"quantity": "the energy at the outer site over that at the inner, in eV", "methods_and_checks": ["Plane-wave PAW DFT in VASP 6.6.1, with its usual datasets at 450 eV. rev-vdW-DF2 made the structures, from the proposals of the learned potential PET-MAD. RPBE, BEEF-vdW and r²SCAN+rVV10 are single points on those, with all lengths scaled to each one's own lattice. The face is an ideal one, in a small cell with no other defect, and energies are electronic unless they say otherwise. The outer site is that element's outermost, and the inner one the deepest that was calculated on the same sublattice, each with its depth under the face's outermost atoms. B, C, N, O, P, S, the halogens, Ga, As, In and Sb are counted from their hydrides less H2, H from H2, Mn from its free atom, and the rest from their solids. Our check against measurements, mostly quoted ones, had only lone atoms in pure metals, with no halogen and only two on a lattice site. It added the interstitials' zero-point energies. For the deepest H's energy against the enthalpy of solution in the bulk, in 14 cases (H), rev-vdW-DF2 was off by a mean 0.11 eV (24% of their mean size), and by 21% in the changes between them, which met our mark. The first figure is 42% in RPBE, 52% in BEEF-vdW and 23% in r²SCAN+rVV10. For the face's state against the deepest, beside the enthalpy of segregation, in 15 cases (C, S, Si and H), rev-vdW-DF2 was off by a mean 0.29 eV (23% of their mean size), and by 56% in the changes between them, which missed our mark. The first figure is 25% in RPBE, 25% in BEEF-vdW and 30% in r²SCAN+rVV10. Those on a lattice site were off by 0.70 eV (50%) and 0.75 eV (79%), against measurements that we had marked beforehand as weak."], "members": [{"member": "H", "note": "At 0.0 Å the guest lies 1.8 Å off the site, at the side of the vacancy, whose own cost these energies include. At 5.6 Å the guest lies 1.2 Å off the site, at the side of the vacancy, whose own cost these energies include.", "rev-vdW-DF2": -1.63, "RPBE": -1.58, "BEEF-vdW": -1.71, "r²SCAN+rVV10": -1.7}, {"member": "B", "rev-vdW-DF2": 0.64, "BEEF-vdW": 0.63}, {"member": "C", "note": "The state at 0.4 Å isn't the lowest that was found. A structure with the guest over 2.4 Å from the site lies 0.46 eV lower, in rev-vdW-DF2 on the structures' mesh, and such structures weren't sought for themselves.", "rev-vdW-DF2": -0.71, "RPBE": -0.79, "BEEF-vdW": -0.78}, {"member": "N", "note": "At 0.0 Å the guest lies 2.1 Å off the site, beside or over the vacancy, rather than in it.", "rev-vdW-DF2": -1.94, "RPBE": -2.14, "BEEF-vdW": -2.08, "r²SCAN+rVV10": -2.09}, {"member": "O", "note": "At 0.0 Å the guest lies 2.2 Å off the site, beside or over the vacancy, rather than in it.", "rev-vdW-DF2": -2.28, "RPBE": -2.35, "BEEF-vdW": -2.37, "r²SCAN+rVV10": -2.35}, {"member": "F", "note": "At 0.0 Å the guest lies 1.7 Å off the site, beside or over the vacancy, rather than in it.", "rev-vdW-DF2": -2.8, "RPBE": -2.86, "BEEF-vdW": -2.88, "r²SCAN+rVV10": -2.88}, {"member": "Mg", "note": "The state at 0.0 Å isn't the lowest that was found. A structure with the guest over 2.4 Å from the site lies 0.50 eV lower, in rev-vdW-DF2 on the structures' mesh, and such structures weren't sought for themselves.", "rev-vdW-DF2": -1.06, "RPBE": -0.9, "BEEF-vdW": -0.99, "r²SCAN+rVV10": -0.94}, {"member": "Al", "rev-vdW-DF2": -0.07, "RPBE": 0.04, "BEEF-vdW": 0.01, "r²SCAN+rVV10": 0.03}, {"member": "P", "rev-vdW-DF2": -0.81, "RPBE": -0.9, "r²SCAN+rVV10": -0.92}, {"member": "S", "rev-vdW-DF2": -1.75, "RPBE": -1.87, "BEEF-vdW": -1.9, "r²SCAN+rVV10": -1.9}, {"member": "Cl", "note": "At 0.0 Å the guest lies 1.9 Å off the site, beside or over the vacancy, rather than in it.", "rev-vdW-DF2": -3.72, "RPBE": -3.98, "BEEF-vdW": -3.98, "r²SCAN+rVV10": -4.04}, {"member": "Sc", "note": "At 5.6 Å the guest lies 1.0 Å off the site, beside or over the vacancy, rather than in it. The state at 0.4 Å may be a magnet, as its test with spin gave no usable energy.", "rev-vdW-DF2": -0.6, "RPBE": -0.6}, {"member": "Ti", "note": "At 5.6 Å the guest lies 0.9 Å off the site, beside or over the vacancy, rather than in it. The state at 0.0 Å is 0.12 eV lower with spin in rev-vdW-DF2, with a moment of 1.6 μB. Every method's energy includes that gain, and the structure wasn't relaxed with it.", "rev-vdW-DF2": 0.43, "BEEF-vdW": 0.42, "r²SCAN+rVV10": 0.65}, {"member": "Cu", "note": "The state at 5.6 Å may be a magnet, as its test with spin gave no usable energy.", "rev-vdW-DF2": 0.15, "RPBE": 0.09, "BEEF-vdW": 0.0}, {"member": "Zn", "note": "The state at 0.0 Å isn't the lowest that was found. A structure with the guest over 2.4 Å from the site lies 0.49 eV lower, in rev-vdW-DF2 on the structures' mesh, and such structures weren't sought for themselves.", "rev-vdW-DF2": -0.19, "BEEF-vdW": -0.37, "r²SCAN+rVV10": 0.04}, {"member": "Ga", "rev-vdW-DF2": -0.16, "RPBE": -0.2, "BEEF-vdW": -0.29, "r²SCAN+rVV10": -0.01}, {"member": "Ge", "rev-vdW-DF2": -0.45, "BEEF-vdW": -0.57, "r²SCAN+rVV10": -0.4}, {"member": "As", "rev-vdW-DF2": -1.18, "RPBE": -1.27, "BEEF-vdW": -1.32, "r²SCAN+rVV10": -1.29}, {"member": "Br", "note": "At 0.0 Å the guest lies 1.9 Å off the site, beside or over the vacancy, rather than in it.", "rev-vdW-DF2": -4.21, "RPBE": -4.47, "BEEF-vdW": -4.52, "r²SCAN+rVV10": -4.6}, {"member": "Nb", "note": "At 5.6 Å the guest lies 0.9 Å off the site, beside or over the vacancy, rather than in it. The state at 0.4 Å isn't the lowest that was found. A structure with one of the film's atoms moved by over 1.5 Å lies 0.58 eV lower, in rev-vdW-DF2 on the structures' mesh, and such structures weren't sought for themselves.", "rev-vdW-DF2": 0.66, "RPBE": 0.67, "BEEF-vdW": 0.63, "r²SCAN+rVV10": 0.82}, {"member": "Mo", "note": "At 5.6 Å the guest lies 0.8 Å off the site, beside or over the vacancy, rather than in it. The state at 0.4 Å has one of the film's atoms 1.4 Å off its site, so its energy includes that rearrangement.", "rev-vdW-DF2": 0.66, "RPBE": 0.64, "r²SCAN+rVV10": 0.84}, {"member": "Ru", "note": "At 5.6 Å the guest lies 1.9 Å off the site, beside or over the vacancy, rather than in it.", "rev-vdW-DF2": -0.13, "RPBE": -0.09, "BEEF-vdW": -0.27, "r²SCAN+rVV10": 0.06}, {"member": "Rh", "rev-vdW-DF2": -0.43, "RPBE": -0.55, "BEEF-vdW": -0.65, "r²SCAN+rVV10": -0.41}, {"member": "Sn", "note": "The state at 5.3 Å wasn't fully relaxed, and has a force of 0.11 eV/Å.", "rev-vdW-DF2": -1.52, "RPBE": -1.58, "BEEF-vdW": -1.71, "r²SCAN+rVV10": -1.54}, {"member": "Sb", "rev-vdW-DF2": -2.03, "RPBE": -2.09, "BEEF-vdW": -2.19, "r²SCAN+rVV10": -2.18}, {"member": "I", "note": "At 0.0 Å the guest lies 2.1 Å off the site, beside or over the vacancy, rather than in it.", "rev-vdW-DF2": -4.82, "RPBE": -5.08, "BEEF-vdW": -5.16, "r²SCAN+rVV10": -5.3}, {"member": "Hf", "note": "At 5.6 Å the guest lies 0.9 Å off the site, beside or over the vacancy, rather than in it.", "rev-vdW-DF2": 0.24, "RPBE": 0.27, "BEEF-vdW": 0.24}, {"member": "Ta", "note": "At 5.6 Å the guest lies 0.9 Å off the site, beside or over the vacancy, rather than in it. The state at 0.4 Å isn't the lowest that was found. A structure with one of the film's atoms moved by over 1.5 Å lies 0.74 eV lower, in rev-vdW-DF2 on the structures' mesh, and such structures weren't sought for themselves.", "rev-vdW-DF2": 0.88, "RPBE": 0.92, "BEEF-vdW": 0.89, "r²SCAN+rVV10": 1.11}, {"member": "W", "note": "At 5.6 Å the guest lies 0.8 Å off the site, beside or over the vacancy, rather than in it. The state at 0.4 Å has one of the film's atoms 1.4 Å off its site, so its energy includes that rearrangement.", "rev-vdW-DF2": 0.9, "r²SCAN+rVV10": 1.15}, {"member": "Pt", "rev-vdW-DF2": -0.28, "RPBE": -0.42, "BEEF-vdW": -0.57, "r²SCAN+rVV10": -0.23}]}]}